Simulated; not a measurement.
{"formula": "Pt3In5Sn", "space_group": "C2/c", "property": "electric field gradients and quadrupole couplings", "method": {"name": "r²SCAN", "program": "dft", "known_error": "These runs use's own PAW data, which differ from the ground state's."}, "notes": ["The gradients are for atoms at rest. Vzz is the tensor's principal value of largest size. A coupling is the size of eQVzz/h, for the isotope's tabulated quadrupole moment Q (Stone, IAEA, INDC(NDS)-0833, 2021). A site's number counts its element's sites in the structure's order.", "Spin–orbit coupling is left out, which can move the gradients at and beside Pt, In and Sn. In our tests it moved some heavy elements' by next to nothing, and Bi's in Bi₂Se₃ by over half."], "caution": "Some of these results are doubtful; see the notes after them.", "structure": {"cell": {"a": 14.341, "b": 6.413, "c": 9.035, "beta": 108.38}, "sites": [["Pt", "4a", 0, 0, 0], ["Pt", "8f", 0.164, 0.4941, 0.332], ["In", "4e", 0, 0.7476, 0.25], ["In", "8f", 0.1683, 0.2465, 0.0813], ["In", "8f", 0.1679, 0.2501, 0.5868], ["Sn", "4e", 0, 0.2452, 0.25]], "relaxed_in": "r²SCAN", "starting_structure": "a guess, made by putting other elements into another crystal's structure, and relaxing or resizing it with learned potentials"}, "values": {"sites": {"Pt1": {"Vzz_1e21_V_per_m2": -3.36, "asymmetry": 0.38, "Vzz_axis": "towards a neighbouring Sn"}, "Pt2": {"Vzz_1e21_V_per_m2": -2.34, "asymmetry": 0.76, "Vzz_axis": "along its bonds to In and Sn"}, "In1": {"Vzz_1e21_V_per_m2": 2.19, "asymmetry": 0.32, "isotope": "115In", "quadrupole_coupling_size_MHz": 40.9, "highest_NQR_line_MHz": 6.75}, "In2": {"Vzz_1e21_V_per_m2": 1.76, "asymmetry": 0.88, "isotope": "115In", "quadrupole_coupling_size_MHz": 32.8, "highest_NQR_line_MHz": 5.1}, "In3": {"Vzz_1e21_V_per_m2": 1.33, "asymmetry": 0.89, "isotope": "115In", "quadrupole_coupling_size_MHz": 24.9, "highest_NQR_line_MHz": 3.87}, "Sn": {"Vzz_1e21_V_per_m2": -0.97, "asymmetry": 0.28}}}, "ground_state": {"method": "r²SCAN", "program": "dft", "energy_above_hull_meV_per_atom": 0, "magnetic_order": "none"}, "notes_on_the_results": {"notes": ["At Pt1, a coarser mesh of k-points changes the gradient by 20%.", "At Pt2, a coarser mesh of k-points changes the gradient by 22%.", "By Löwdin's projections in the DFT code, Pt1's d orbitals hold 9.10 electrons, and dxy + dx²−y² − (dxz + dyz)/2 − dz² is +0.05, with z along the axis of Vzz; Pt2's d orbitals hold 9.11 electrons, and dxy + dx²−y² − (dxz + dyz)/2 − dz² is +0.02, with z along the axis of Vzz. These counts move charge from anions to cations, so they compare only between sites with like neighbours, and to about 0.03 electron. A positive imbalance makes Vzz more positive, but uneven p orbitals, which aren't counted, often outweigh it.", "The gradient at Pt1 and Pt2 is what is left of large parts that cancel.", "At In1, In2, In3 and Sn, a coarser mesh of k-points may change the gradient by up to a quarter, or by 0.04 × 10²¹ V/m² where it is small.", "We haven't compared a gradient at Pt1 and Pt2 with measurement, so the known error doesn't cover it.", "Where the asymmetry is near 1, Vzz's sign and axis say little."]}, "run_times": {"this_property": ["r²SCAN single point with electric field gradients (18 atoms, 480 k-points): 74 s on 16 vCPUs (Intel Xeon).", "r²SCAN single point with electric field gradients on a coarser k-mesh as a check (18 atoms, 240 k-points): 3.1 min on 4 vCPUs (Intel Xeon).", "r²SCAN single point (18 atoms, 240 k-points): 42 s on 16 vCPUs (AMD EPYC).", "Together these used 43 vCPU-minutes."]}}